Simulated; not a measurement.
{"formula": "Ta2W3Mo", "space_group": "Cmmm", "property": "orbital make-up of the electronic states", "method": {"name": "r²SCAN, with Löwdin's projections of the states", "program": "our DFT code", "known_error": "In our tests on 61 crystals, our DFT code and VASP agreed within 0.05 eV on a centre and 1 point on a share nine times in ten, but another choice of orbitals often changes a share by 10 to 60% of itself, and typically moves a centre by 0.1 eV, or by 0.3 for an early metal's d and 0.7 for a metal's p."}, "notes": ["Our DFT code projects the states on free atoms' orbitals, made orthogonal by Löwdin's method, and our own script averages over energy, so counts and shares are approximate.", "A shell's centre is the mean energy of the middle 80% of its filled states, over all its element's atoms, and its marks are the means around their 10% and 90% points. Its count includes its share of the bonds, so a formally empty shell has one too.", "Energies are from the Fermi level, and states are counted down to −17 eV. A shell may have gaps between its marks, so its centre is a mean and needn't be a level. Weight in a distant band can pull a mark far out, and the centre too.", "Densities of states are of both spins, and are converged to about 5%, except beside narrow peaks and in dips. Those at the Fermi level are averaged over about 0.1 eV, so beside a steep edge they take in its tail.", "The rest of the states lies in shells that aren't named, such as most elements' outer s, or in no orbital, as between the atoms. Most metals' empty p shells aren't projected on, so their neighbours' counts and shares take in part of that weight.", "These states are calculated without spin–orbit coupling, which would split Ta 5d and W 5d."], "structure": {"cell": {"a": 4.524, "b": 13.571, "c": 6.42}, "sites": [["Ta", "2a", 0, 0, 0], ["Ta", "2d", 0, 0, 0.5], ["Ta", "4i", 0, 0.3331, 0], ["W", "4l", 0, 0.5, 0.253], ["W", "8n", 0, 0.168, 0.2547], ["Mo", "4j", 0, 0.3334, 0.5]], "relaxed_in": "r²SCAN", "starting_structure": "a calculated one from the Alexandria database"}, "values": {"filled_shells": {"Ta 5d": {"electrons_per_atom": 4.0, "centre_eV": -2.35, "lower_mark_eV": -4.6, "upper_mark_eV": -0.7}, "W 5d": {"electrons_per_atom": 4.9, "centre_eV": -2.36, "lower_mark_eV": -4.5, "upper_mark_eV": -0.7}, "Mo 4d": {"electrons_per_atom": 5.2, "centre_eV": -2.63, "lower_mark_eV": -4.6, "upper_mark_eV": -0.9}}, "states_at_the_fermi_level_per_eV_per_atom": 0.41, "mean_states_per_eV_per_atom_in_ranges_from_the_fermi_level": {"−1.5 to 0 eV": 1.08, "−0.3 to 0 eV": 0.45, "0 to 0.3 eV": 0.39, "0 to 1.5 eV": 0.44}, "shares_at_the_fermi_level_percent": {"W 5d": 45, "Ta 5d": 23, "Mo 4d": 9, "the rest": 23}, "states_at_the_fermi_level_per_eV_per_atom_of_its_element": {"Ta 5d": 0.28, "W 5d": 0.37, "Mo 4d": 0.22}}, "ground_state": {"method": "r²SCAN", "program": "our DFT code", "energy_above_hull_meV_per_atom": 40, "magnetic_order": "none"}, "notes_on_the_results": {"notes": ["Within 1.5 eV of the Fermi level the density of states, per eV and atom and averaged over about 0.1 eV, is highest (1.57) at −1.25 eV. It stays above half of that from −2.83 to −0.43 eV, which reaches beyond those 1.5 eV. Within 1.5 eV of the Fermi level it is lowest (0.36) at +0.50 eV."]}, "run_times": {"this_property": ["Our DFT code, r²SCAN single point with density of states (12 atoms, 384 k-points, 2,250-point k-mesh for the density of states): 47 s on 16 vCPUs (AMD EPYC)."]}}